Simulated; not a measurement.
{"formula": "LaAg5Al7", "space_group": "Imm2", "property": "optical response and colour of a metal", "method": {"name": "r²SCAN", "program": "dft", "known_error": "In our tests on 21 metals, its reflectance near 633 nm missed the measured one by 4 percentage points in the median, but by 19 to 28 in copper, TiN and AuAl₂, and in an earlier test by 38 in VN."}, "notes": ["The spectrum is that of independent particles, without local fields or spin–orbit coupling. The free electrons' damping isn't calculated, but taken as 0.1 eV. The transitions between bands are smeared by 0.1 eV, and their lifetimes, which would smooth peaks and dips, are left out.", "A reflectance is a flat surface's at normal incidence, and the colour is that of its mirror reflection in daylight. They and ε are means over polarisations. The film is free-standing and has that mean ε, and the sunlight is AM1.5G. The sphere is far smaller than the wavelength, and a value for a range is a mean over photon energy.", "r²SCAN puts the filled d bands of Ag too high, so any transitions from them begin too low, in a true metal by some tenths of an eV. r²SCAN misplaces the f levels of La, so the transitions from or to them are unreliable.", "The lowest plasmon is taken as the first energy at which ε₁ rises through zero with an ε₂ under 2, or under 5 if that zero is sharp. The strongest peak of energy loss can lie far higher. Over 8 eV ε₁ often grazes zero, so the plasmon can be many eV wide, and another zero could have counted. Its energy hasn't been tested against measurement."], "structure": {"cell": {"a": 5.503, "b": 9.294, "c": 9.126}, "sites": [["La", "2a", 0, 0, 0], ["Ag", "2b", 0, 0.5, 0.2834], ["Ag", "8e", 0.2485, 0.2576, 0.7475], ["Al", "2a", 0, 0, 0.3557], ["Al", "2a", 0, 0, 0.6455], ["Al", "2b", 0, 0.5, 0.7259], ["Al", "4d", 0, 0.2794, 0.4955], ["Al", "4d", 0, 0.3549, 0.0049]], "relaxed_in": "r²SCAN", "starting_structure": "a calculated one from the Alexandria database"}, "values": {"unscreened_plasma_energy_of_free_electrons_eV": 4.66, "least_unscreened_plasma_energy_over_polarisations_eV": 4.23, "polarisation_of_plasmon_and_onset": "along a", "lowest_plasmon_eV": 12.78, "interband_onset_eV": null, "reflectance_percent": {"450 nm": 65, "550 nm": 63, "633 nm": 64, "650 nm": 64}, "permittivity_at_633_nm": {"ε1": -5.1, "ε2": 31}, "interband_ε2": {"0.5 eV": 58, "0.75 eV": 44, "1 eV": 33, "1.25 eV": 32, "1.5 eV": 34, "2 eV": 31, "3 eV": 17, "5 eV": 4.7}, "plasmonic_quality_−ε1/ε2_at_633_nm": 0.16, "colour_CIELAB": {"L*": 84, "a*": 1, "b*": -1, "C*": 2}, "sunlight_absorbed_by_an_opaque_piece_percent": 35, "daylight_through_a_10_nm_film_percent": 15, "width_of_hyperbolic_range_eV": 0.0, "absorption_of_a_small_sphere_in_water_um2_per_um3": {"400 to 700 nm": 11, "700 to 1350 nm": 4.0}, "mean_interband_ε2_from_800_to_2500_nm": 37}, "ground_state": {"method": "r²SCAN", "program": "dft", "energy_above_hull_meV_per_atom": 2, "magnetic_order": "none"}, "notes_on_the_results": {"notes": ["The free electrons' plasma energy is 4.66 eV (5.2 along a, 4.5 along b and 4.2 along c). The plasmon is given for light polarised along a, where the crystal conducts best. With the transitions between bands, the lowest plasmon lies at 12.78 eV, where that polarisation's ε₁ rises through zero and ε₂, with the free electrons' part, is 0.96.", "For light polarised along a, the ε₂ of the transitions between bands is already over 1 at 0.3 eV, the lowest energy that is looked at, so no onset is given. A clear window, in which it stays under 1 just above the plasmon, is looked for only where the plasmon lies under 5 eV.", "At 633 nm, depending on the polarisation, it reflects 66% along a, 61% along b and 64% along c, a contrast of 5 points.", "The absorption of a small sphere of it in water has no strong, clear peak between 0.5 and 5 eV, but rises to 97 μm² per μm³ by 5 eV. The sphere's plasmon needs ε₁ near −3.5 and a small ε₂.", "From 1.01 eV to 1.82 eV, ε₁ is negative for one polarisation and positive for another. But to count as hyperbolic it has to be larger in size than ε₂ in both, and no such range is 0.05 eV wide. Within that stretch it comes nearest at 1.11 eV, where ε is −9.9 + 40i along a, −5.0 + 29i along b and 7.2 + 27i along c."]}, "run_times": {"this_property": ["r²SCAN single point with independent-particle optics (13 atoms, 256 k-points, 81 empty bands, k·p interpolation between the k-points): 57 min on 4 vCPUs (AMD EPYC)."]}}